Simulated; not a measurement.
{"formula": "LaCe2Cu4Si4", "space_group": "Immm", "property": "orbital make-up of the electronic states", "method": {"name": "r²SCAN, with Löwdin's projections of the states", "program": "our DFT code", "known_error": "In our tests on 61 crystals, our DFT code and VASP agreed within 0.05 eV on a centre and 1 point on a share nine times in ten, but another choice of orbitals often changes a share by 10 to 60% of itself, and typically moves a centre by 0.1 eV, or by 0.3 for an early metal's d and 0.7 for a metal's p."}, "notes": ["Our DFT code projects the states on free atoms' orbitals, made orthogonal by Löwdin's method, and our own script averages over energy, so counts and shares are approximate.", "A shell's centre is the mean energy of the middle 80% of its filled states, over all its element's atoms, and its marks are the means around their 10% and 90% points. Its count includes its share of the bonds, so a formally empty shell has one too.", "Energies are from the Fermi level, and states are counted down to −12 eV, or −17 for La 5d, Ce 5d and Si 3p. A shell may have gaps between its marks, so its centre is a mean and needn't be a level. Weight in a distant band can pull a mark far out, and the centre too.", "Densities of states are of both spins, and are converged to about 5%, except beside narrow peaks and in dips. Those at the Fermi level are averaged over about 0.1 eV, so beside a steep edge they take in its tail.", "The rest of the states lies in shells that aren't named, such as most elements' outer s, or in no orbital, as between the atoms. Most metals' empty p shells aren't projected on, so their neighbours' counts and shares take in part of that weight.", "The d shells of La and Ce are wide enough to take in part of the neighbours' states, so their weight in the filled states and at the Fermi level can be too high.", "The f shell of La is empty in the free atom, so its count is mixed in from other states, and its weight in the filled states and at the Fermi level depends much on the projection.", "These states are calculated without spin–orbit coupling, which would split Ce 4f.", "The remaining notes are on the crystal's structure and ground state.", "r²SCAN leaves the 4f electron of trivalent Ce at the Fermi level, which can make an insulator a metal. A partly filled 4f shell has several states in r²SCAN, and a calculation can end in one that is up to 0.1 eV per atom above the lowest.", "r²SCAN can give a metal moments that are too large, or that the real one lacks, and can choose the wrong order."], "structure": {"cell": {"a": 4.157, "b": 4.204, "c": 23.723}, "sites": [["La", "2a", 0, 0, 0], ["Ce", "4j", 0.5, 0, 0.1527], ["Cu", "4i", 0, 0, 0.2496], ["Cu", "4j", 0.5, 0, 0.4019], ["Si", "4i", 0, 0, 0.4484], ["Si", "4j", 0.5, 0, 0.3032]], "relaxed_in": "r²SCAN", "starting_structure": "a calculated one from the Open Quantum Materials Database"}, "values": {"filled_shells": {"La 5d": {"electrons_per_atom": 2.2, "centre_eV": -2.32, "lower_mark_eV": -7.4, "upper_mark_eV": -0.3}, "La 4f": {"electrons_per_atom": 0.2, "centre_eV": -1.85, "lower_mark_eV": -5.2, "upper_mark_eV": -0.3}, "Ce 5d": {"electrons_per_atom": 2.4, "centre_eV": -2.5, "lower_mark_eV": -7.2, "upper_mark_eV": -0.4}, "Ce 4f": {"electrons_per_atom": 1.1, "centre_eV": -0.34, "lower_mark_eV": -2.0, "upper_mark_eV": -0.1}, "Cu 3d": {"electrons_per_atom": 9.7, "centre_eV": -3.51, "lower_mark_eV": -4.3, "upper_mark_eV": -2.5}, "Si 3p": {"electrons_per_atom": 3.2, "centre_eV": -2.66, "lower_mark_eV": -5.4, "upper_mark_eV": -0.7}}, "states_at_the_fermi_level_per_eV_per_atom": 0.62, "mean_states_per_eV_per_atom_in_ranges_from_the_fermi_level": {"−1.5 to 0 eV": 0.72, "−0.3 to 0 eV": 0.81, "0 to 0.3 eV": 0.46, "0 to 1.5 eV": 1.34}, "shares_at_the_fermi_level_percent": {"Ce 4f": 47, "Ce 5d": 16, "Si 3p": 15, "La 5d": 10, "Cu 3d": 6, "La 4f": 1, "the rest": 6}, "states_at_the_fermi_level_per_eV_per_atom_of_its_element": {"La 5d": 0.67, "La 4f": 0.044, "Ce 5d": 0.54, "Ce 4f": 1.59, "Cu 3d": 0.1, "Si 3p": 0.25}}, "ground_state": {"method": "r²SCAN", "program": "our DFT code", "energy_above_hull_meV_per_atom": 0, "magnetic_order": "antiferromagnetic"}, "notes_on_the_results": {"notes": ["Within 1.5 eV of the Fermi level the density of states, per eV and atom and averaged over about 0.1 eV, is highest (4.04) at +1.45 eV. Within 1.5 eV of the Fermi level it is lowest (0.43) at +0.20 eV."]}, "run_times": {"this_property": ["Our DFT code, r²SCAN single point with density of states (22 atoms, 6×6×6 k-mesh, 1,584-point k-mesh for the density of states, spin-polarised): 16 min on 16 vCPUs (Intel Xeon)."]}}